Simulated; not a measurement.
{"formula": "BaLaFeTiO6", "space_group": "F-43m", "property": "piezoelectric response", "method": {"name": "r²SCAN+U (U = 2.5 eV on Fe and 1.4 eV on Ti), from the Berry phases and stresses of strained cells, the Born charges and the vibrations at Γ, at 0 K", "program": "dft", "known_error": "In our tests of r²SCAN on three crystals like wurtzite, d₃₃ was 2 to 20% from the measured one, and a soft crystal's coefficients, or those whose electrons' and atoms' parts largely cancel, can be much further off; none of those tests was on a magnet."}, "notes": ["The remaining notes are on the crystal's structure and ground state.", "In our tests on oxides, the gap in r²SCAN with a U missed measured ones by 0.5 eV on average, and was about as often too wide as too narrow.", "r²SCAN+U can choose the wrong magnetic order, or give one to a crystal that really has none."], "values": {"largest_longitudinal_e_C_per_m2": null, "largest_longitudinal_d_pC_per_N": null, "largest_shear_d_pC_per_N": null, "size_of_hydrostatic_d_pC_per_N": null, "largest_longitudinal_g_mV_m_per_N": null, "largest_thickness_coupling_k2_percent": null, "largest_shear_thickness_coupling_k2_percent": null, "largest_clamped_film_e31f_C_per_m2": null, "largest_harvesting_figure_GPa": null, "e_C_per_m2": null, "d_pC_per_N": null}, "structure": {"cell": {"a": 7.931}, "sites": [["Ba", "4a", 0, 0, 0], ["La", "4b", 0.5, 0.5, 0.5], ["Fe", "4c", 0.25, 0.25, 0.25], ["Ti", "4d", 0.75, 0.75, 0.75], ["O", "24g", 0.5034, 0.25, 0.25]], "relaxed_in": "r²SCAN+U (U = 2.5 eV on Fe and 1.4 eV on Ti)", "starting_structure": "a calculated one from the Materials Project"}, "ground_state": {"method": "r²SCAN+U", "program": "dft", "energy_above_hull_meV_per_atom": 51, "magnetic_order": "antiferromagnetic"}, "notes_on_the_results": {"notes": ["No reliable coefficients were found. A vibration at Γ is imaginary, at 169i cm⁻¹, so in r²SCAN+U the crystal would distort, unless zero-point motion or heat holds it. The response to a strain is given only at a minimum. That vibration's kinetic energy is 100% O. Moving the atoms along the vibration at 169i cm⁻¹ would lower the space group to I-4, R3 or Cm, or further, depending on how its components are combined."]}, "run_times": {"this_property": ["r²SCAN+U finite-difference Γ-point phonons with their ground state (20 atoms, 64 k-points, spin-polarised): 8.3 min on 16 vCPUs (Intel Xeon).", "r²SCAN+U single point with Berry-phase polarisation, 17 runs (20 atoms, 5×5×5 k-mesh, spin-polarised): 29 to 91 s each on 16 vCPUs (Intel Xeon), summing to 14 min.", "HSE06 single point (20 atoms, 25 k-points, spin-polarised): 46 s on 16 vCPUs (Intel Xeon).", "HSE06 DFPT permittivity and Born charges with their ground state (20 atoms, 25 k-points, further k-points of its own for the field's response, spin-polarised): 5.0 min on 32 vCPUs (Intel Xeon).", "Together these used 8.8 vCPU-hours."]}}